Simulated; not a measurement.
{"formula": "La2IrAu3Ge4", "space_group": "P4mm", "property": "Mössbauer parameters", "of": {"nucleus": "197Au"}, "method": {"name": "r²SCAN", "program": "dft", "known_error": "Those of linear gold(I) were 11 to 38% too small, and those of square-planar gold(III) up to 1.9 mm/s off, most of all where the measured one is near zero."}, "notes": ["Spin–orbit coupling is left out, which can move the gradients at and beside Ir and Au. In our tests it moved some heavy elements' by next to nothing, and Bi's in Bi₂Se₃ by over half.", "The line was fitted to shifts from −1.47 to +2.45 mm/s, so one outside that range may be further off."], "caution": "Some of these results are doubtful; see the notes after them.", "values": {"sites": {"Au1": {"isomer_shift_mm_per_s": null, "quadrupole_splitting_mm_per_s": -0.35, "Vzz_1e21_V_per_m2": -3.28, "asymmetry": 0, "Vzz_axis": "along c (towards a neighbouring Ge)"}, "Au2": {"isomer_shift_mm_per_s": null, "quadrupole_splitting_mm_per_s": -1.2, "Vzz_1e21_V_per_m2": -11.0, "asymmetry": 0.44, "Vzz_axis": "along c"}}}, "structure": {"cell": {"a": 4.461, "c": 10.261}, "sites": [["La", "1a", 0, 0, 0], ["La", "1b", 0.5, 0.5, 0.4898], ["Ir", "1a", 0, 0, 0.3552], ["Au", "1b", 0.5, 0.5, 0.117], ["Au", "2c", 0.5, 0, 0.7392], ["Ge", "1a", 0, 0, 0.5909], ["Ge", "1b", 0.5, 0.5, 0.8729], ["Ge", "2c", 0.5, 0, 0.2501]], "relaxed_in": "r²SCAN", "starting_structure": "a guess, made by putting other elements into another crystal's structure, and relaxing or resizing it with learned potentials"}, "ground_state": {"method": "r²SCAN", "program": "dft", "energy_above_hull_meV_per_atom": 0, "magnetic_order": "none"}, "notes_on_the_results": {"notes": ["The parameters are for atoms at rest. Velocities are for the γ ray of 77.3 keV. The splitting has the sign of eQVzz, for the ground level's tabulated quadrupole moment Q of +547 mb (Stone, IAEA, INDC(NDS)-0833, 2021). A site's number counts its element's sites in the structure's order.", "At Au1 the isomer shift comes out as +4.45 mm/s.", "At Au1, a coarser mesh of k-points changes the quadrupole splitting by 0.03 mm/s.", "At Au2 the isomer shift comes out as +2.19 mm/s.", "By Löwdin's projections in the DFT code, Au1's d orbitals hold 9.50 electrons, and dxy + dx²−y² − (dxz + dyz)/2 − dz² is +0.01, with z along the axis of Vzz; Au2's d orbitals hold 9.60 electrons, and dxy + dx²−y² − (dxz + dyz)/2 − dz² is +0.03, with z along the axis of Vzz. These counts move charge from anions to cations, so they compare only between sites with like neighbours, and to about 0.03 electron. A positive imbalance makes Vzz more positive, but uneven p orbitals, which aren't counted, often outweigh it.", "The isomer shift is against a source in Pt, from the density at the nucleus by a straight line that is fitted to the measured shifts of 12 sites. It misses those by nearly a fifth of their range, so the shift isn't given as a value."]}, "run_times": {"this_property": ["r²SCAN single point with electric field gradients (10 atoms, 1,960 k-points): 3.1 min on 4 vCPUs (Intel Xeon).", "r²SCAN single point with electric field gradients on a coarser k-mesh as a check (10 atoms, 968 k-points): 2.1 min on 4 vCPUs (Intel Xeon).", "r²SCAN single point (10 atoms, 432 k-points): 27 s on 4 vCPUs (AMD EPYC).", "Together these used 22 vCPU-minutes."]}}